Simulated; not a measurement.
{"film": "amorphous SrTiO₃", "guest": "Co", "charge": "0", "method": "Plane-wave PAW DFT in our DFT code, at Γ, in fixed periodic cells with one added atom of the guest. Many starts were proposed by a learned potential, and r²SCAN found every structure here, with a cutoff of 330 eV, coarse grids and a held total spin. Energies are single points at those structures, with a free spin and the program's search for lower electronic states, in r²SCAN, r²SCAN+rVV10 and PBEsol at 570 eV, and in HSE06 and DD-PBE0 at 510 eV. (The cutoffs are smooth, and the program's warnings quote their upper ends, 10% higher.) Another method may prefer another site, spin or path than r²SCAN's. DD-PBE0 is PBE0 with 1/ε∞ of exact exchange, here 0.26. A full shell with a wide gap was tested for a magnetic state only in r²SCAN. There is no spin–orbit coupling, and no thermal or zero-point term. A cell's highest filled and lowest empty Kohn–Sham levels are given where they lie at the guest, shifted for its images, which can put them outside the gap.", "cells": "The film is modelled by 6 periodic cells, with no surface, which were chosen from 8 for a low energy and a wide gap. First the learned potential PET-MAD-S 1.6 quenched them from the melt at a median rate of about 60 K/ps, with springs to keep hot anions from pairing. r²SCAN, in an earlier build of our DFT code, then aged each by keeping whichever of over 100 local disturbances lowered it, and r²SCAN+rVV10 relaxed it to zero stress. This record uses 2 of them.", "check_against_measurements": "This film and charge haven't been checked. In the method's main check, which it missed, singly charged ions' barriers in SiO₂ and As₂Se₃ were about a quarter too low. Six looser comparisons were from 56% too low to 31% too high, and four disputed or doubtful measurements were missed by factors of 2 to 9.", "known_errors": "Cells' barriers scatter by a median 21% of their mean. A missed chain leaves a barrier too high, and a missed site too low. Searched twice as hard from another seed, 11 barriers under 2.8 eV moved by a mean of 7% (37% at worst). Higher ones are usually too high: 11 moved by a mean of 12% (39% at worst), mostly downwards. The RPA, at r²SCAN's structures, differed from 113 full shells' barriers by a mean of 4%, and VASP's r²SCAN from 14 barriers by 1%. In cells four times as large, 9 barriers at charge +1 moved by a mean of 1.4%, and 3 other saddles weren't found again. Real films have rarer and deeper traps, and other defects, than a few small cells do.", "film_alone": {"atoms_in_a_cell": {"O": 63, "Sr": 21, "Ti": 21}, "density_g_per_cm3": 4.22, "r²SCAN_permittivity_at_Γ_as_a_median_of_three_cells": {"static": 15.32, "optical": 3.8}, "gap_at_Γ_eV": {"r²SCAN": 3.57, "r²SCAN+rVV10": 3.56, "PBEsol": 3.17, "HSE06": 4.8, "DD-PBE0": 5.67}}, "definitions": "A cell's barrier is the highest top on the lowest chain of hops found that takes the guest from its lowest site to a site at least 10 Å away, and counts from the lowest site. The search, in r²SCAN, pulled the guest from the low sites in many directions, ran elastic bands between some of them, converged the saddles that mattered, and relaxed to both sides of each. The other methods were run only at the first site and r²SCAN's one or two highest tops, so they can miss their own highest. It's that atom's own barrier, with no field and no other defect. The charge is the whole cell's, and the barrier has no correction for its images. The film's strain energy is that of its atoms as they stand, with the guest taken away, over the untouched film. Its lasting change compares the last site with the first, each emptied and relaxed. Two of the film's atoms count as bonded up to 0.33 Å over their covalent radii's sum, unless both are Si, Ge, B or P and they share two or more N, O or C neighbours. A bond is listed as broken or made only if their distance also changes by over 0.5 Å, and a metal's contacts with metals, Si or Ge aren't listed.", "this_charge's_mean_energy_over_the_stablest_at_mid-gap_eV": {"r²SCAN": 2.09, "HSE06": 3.03}, "mean_barrier_eV": {"r²SCAN": 1.61, "r²SCAN+rVV10": 1.62, "PBEsol": 2.14, "HSE06": 1.16, "DD-PBE0": 1.13}, "methods_spread_percent_of_r²SCAN's": 63, "methods_agree_on_the_cells'_order": true, "rates": {"about": "log₁₀ of the rate a second of such a move, from each method's mean barrier, with an assumed prefactor of 10¹³ a second, no field, and the film and the charge unchanged. An error of 0.2 eV is 1.5 powers of ten at 400 °C.", "100 °C": {"r²SCAN": -8.7, "r²SCAN+rVV10": -8.9, "PBEsol": -15.9, "HSE06": -2.7, "DD-PBE0": -2.3, "r²SCAN's_slowest_and_fastest_cells": [-11.7, -5.8]}, "400 °C": {"r²SCAN": 0.9, "r²SCAN+rVV10": 0.9, "PBEsol": -3.0, "HSE06": 4.3, "DD-PBE0": 4.5, "r²SCAN's_slowest_and_fastest_cells": [-0.7, 2.6]}}, "by_cell": {"cell 1": {"search": "257 pulls and 11 bands met 145 sites and 26 converged saddles, in 10,879 force calls, of which the last 4,329 gained little or nothing.", "barrier_eV": {"r²SCAN": 1.39, "r²SCAN+rVV10": 1.4, "PBEsol": 1.97, "HSE06": 0.92, "DD-PBE0": 0.88}, "r²SCAN": {"lowest_site": {"film's_bonds_changed": {"broken": {"Ti–O": 1}, "made": {"Ti–O": 1}}, "neighbours_Å": "O 1.87, O 1.95, O 1.99, Ti 2.24", "guest's_Bader_charge_e": 0.46, "cell's_moment_μB": 1.0, "guest's_Hirshfeld_moment_μB": 1.23, "highest_filled_level": {"over_the_film's_valence_edge_eV": 2.35, "share_on_the_guest": 0.77}, "film's_strain_energy_eV": 2.02, "atoms_within_3.6_Å_of_the_guest_xyz": "O 1.78 0.50 -0.27; O -1.16 -0.64 -1.43; O -1.60 -0.24 1.16; Ti 0.43 2.05 -0.79; Ti -1.75 1.57 1.36; O 1.46 -2.30 -0.10; Ti 2.68 -1.13 0.54; O -1.13 2.74 -0.12; Sr -0.14 -2.02 2.27; O -0.02 1.83 -2.60; Ti -1.39 0.45 -2.85; O 2.18 -0.95 2.27; Sr 0.56 -2.18 -2.41; Sr 1.81 1.39 2.44; O 1.43 3.01 0.65"}, "highest_top": {"distance_from_the_lowest_site_Å": 4.4, "film's_bonds_changed_since_then": {"broken": {"Sr–O": 4, "Ti–O": 1}, "made": {"Ti–O": 1, "Sr–O": 2}}, "neighbours_Å": "O 1.79, O 1.94, Sr 2.82", "guest's_Bader_charge_e": 0.65, "cell's_moment_μB": 1.0, "guest's_Hirshfeld_moment_μB": 1.87, "film's_strain_energy_eV": 2.0, "atoms_within_3.6_Å_of_the_guest_xyz": "O -0.95 -1.29 0.80; O 0.68 1.81 -0.16; O 0.20 0.59 -2.65; Sr -1.81 1.93 -0.97; Sr 2.42 0.93 1.26; Ti 1.31 1.78 -1.93; O 2.68 0.51 -1.48; Ti -2.79 -1.11 0.93; O -3.01 0.66 1.04"}, "hops": [{"top_eV": 1.07, "neighbours_at_the_top_Å": "O 1.84, O 1.84, Sr 2.82", "next_site_eV": 0.58, "neighbours_there_Å": "O 1.83, O 1.91, O 2.07", "guest_moves_Å": 3.4, "film's_largest_move_Å": 0.7, "lesser_sites_passed": 2}, {"top_eV": 0.99, "top_is": "the highest point of a pull or a band, as no saddle converged", "neighbours_at_the_top_Å": "O 1.82, O 1.97, O 2.16", "next_site_eV": 0.28, "neighbours_there_Å": "O 1.78, O 1.80", "guest_moves_Å": 0.7, "film's_largest_move_Å": 0.6}, {"top_eV": 0.79, "neighbours_at_the_top_Å": "O 1.82, O 1.98, O 2.04, Sr 3.09", "next_site_eV": 0.4, "neighbours_there_Å": "O 1.80, O 1.84, Sr 2.98, Ti 3.31", "guest_moves_Å": 3.3, "film's_largest_move_Å": 1.2, "lesser_sites_passed": 1}, {"top_eV": 1.26, "neighbours_at_the_top_Å": "O 1.89, O 2.01, O 2.28, Sr 2.96, Sr 3.49", "next_site_eV": 0.54, "neighbours_there_Å": "O 1.81, O 1.82, Sr 2.88, Sr 3.43", "guest_moves_Å": 2.6, "film's_largest_move_Å": 1.4, "lesser_sites_passed": 7}, {"top_eV": 1.39, "neighbours_at_the_top_Å": "O 1.79, O 1.94, Sr 2.82", "next_site_eV": 0.53, "neighbours_there_Å": "O 1.87, O 1.94, O 2.06, Sr 3.17, Sr 3.26", "guest_moves_Å": 3.0, "film's_largest_move_Å": 1.4, "lesser_sites_passed": 2}, {"top_eV": 1.24, "neighbours_at_the_top_Å": "O 1.94, O 2.02, O 2.05, O 2.18, Ti 2.42, Sr 2.78, Sr 2.92", "next_site_eV": 0.4, "neighbours_there_Å": "O 1.88, O 1.93, O 2.06", "guest_moves_Å": 5.9, "film's_largest_move_Å": 1.3, "lesser_sites_passed": 8}], "film's_bonds_changed_at_the_end": {"broken": {"Ti–O": 1, "Sr–O": 1}, "made": {"Ti–O": 1}}, "lasting_change_in_the_film_eV": -0.31}}, "cell 2": {"search": "422 pulls and 20 bands met 151 sites and 26 converged saddles, in 13,212 force calls, of which the last 3,765 gained little or nothing.", "barrier_eV": {"r²SCAN": 1.83, "r²SCAN+rVV10": 1.83, "PBEsol": 2.3, "HSE06": 1.41, "DD-PBE0": 1.38}, "r²SCAN": {"lowest_site": {"film's_bonds_changed": {"broken": {"Sr–O": 3, "Ti–O": 1}, "made": {"Sr–O": 2}}, "neighbours_Å": "O 1.93, O 1.97, O 2.07, O 2.13, Ti 2.29, Ti 2.37", "guest's_Bader_charge_e": 0.61, "cell's_moment_μB": 1.0, "guest's_Hirshfeld_moment_μB": 1.38, "highest_filled_level": {"over_the_film's_valence_edge_eV": 2.76, "share_on_the_guest": 0.69}, "film's_strain_energy_eV": 1.09, "atoms_within_3.6_Å_of_the_guest_xyz": "O -1.80 -0.64 -0.26; O 0.79 -0.98 -1.51; O -0.31 1.67 1.18; O 1.86 -0.05 1.02; Ti 0.41 -0.31 2.23; Ti -2.03 0.75 0.98; O -1.57 -0.29 2.66; O 0.82 1.84 -2.45; Ti 1.19 0.07 -2.95; O -2.67 1.96 -0.49; Sr -0.26 3.34 -0.51; O 0.60 -2.14 2.62; Sr -1.82 -2.94 -0.64"}, "highest_top": {"distance_from_the_lowest_site_Å": 5.5, "film's_bonds_changed_since_then": {"broken": {"Sr–O": 3, "Ti–O": 1}, "made": {"Sr–O": 3, "Ti–O": 1}}, "neighbours_Å": "O 1.95, O 2.07, O 2.07, O 2.43, Ti 2.48", "guest's_Bader_charge_e": 0.76, "cell's_moment_μB": 1.0, "guest's_Hirshfeld_moment_μB": 1.89, "film's_strain_energy_eV": 2.27, "atoms_within_3.6_Å_of_the_guest_xyz": "O 0.73 1.36 -1.19; O 0.83 -0.82 1.71; O -1.45 -1.33 0.65; O -0.91 1.33 1.82; Ti -1.08 -0.42 2.19; O -0.24 -2.25 -1.81; Sr 0.79 -0.35 -2.88; Sr -0.67 2.98 -0.07; Sr 1.37 -2.78 0.04; O -1.92 0.86 -2.43; Sr -3.28 -0.02 -0.36; O 2.98 1.59 0.15; Ti 2.36 2.27 -1.31"}, "hops": [{"top_eV": 1.22, "neighbours_at_the_top_Å": "O 1.98, O 1.99, O 2.13, O 2.19, Ti 2.49, O 2.51, Sr 2.98", "next_site_eV": 0.99, "neighbours_there_Å": "O 1.92, O 2.01, O 2.04, O 2.17, O 2.44, Ti 2.56, Sr 2.83", "guest_moves_Å": 1.9, "film's_largest_move_Å": 1.3}, {"top_eV": 1.4, "neighbours_at_the_top_Å": "O 1.82, O 1.94, O 2.18, Sr 2.84, Sr 2.85", "next_site_eV": 0.3, "neighbours_there_Å": "O 1.84, O 2.01, O 2.10, Ti 2.53, Sr 3.57", "guest_moves_Å": 3.1, "film's_largest_move_Å": 0.7, "lesser_sites_passed": 4}, {"top_eV": 0.78, "top_is": "the highest point of a pull or a band, as no saddle converged", "neighbours_at_the_top_Å": "O 1.81, O 1.85, O 2.47, Sr 3.56", "next_site_eV": 0.53, "neighbours_there_Å": "O 1.82, O 1.95, O 2.08, Sr 3.69", "guest_moves_Å": 0.3, "film's_largest_move_Å": 0.2}, {"top_eV": 1.83, "neighbours_at_the_top_Å": "O 1.95, O 2.07, O 2.07, O 2.43, Ti 2.48", "next_site_eV": 0.51, "neighbours_there_Å": "O 1.88, O 1.96, O 2.08, O 2.21", "guest_moves_Å": 5.5, "film's_largest_move_Å": 0.6, "lesser_sites_passed": 2}, {"top_eV": 0.91, "neighbours_at_the_top_Å": "O 1.85, O 1.99, O 2.25, O 2.39, Ti 2.41", "next_site_eV": 0.5, "neighbours_there_Å": "O 2.10, O 2.14, O 2.15, O 2.18, O 2.19", "guest_moves_Å": 2.2, "film's_largest_move_Å": 0.4, "lesser_sites_passed": 1}], "film's_bonds_changed_at_the_end": {"broken": {"Sr–O": 1}, "made": {"Sr–O": 1, "Ti–O": 1}}, "lasting_change_in_the_film_eV": 0.0}}}, "doubts": ["Some of these results are doubtful; see the notes after them."], "notes_on_the_results": {"doubts": ["At the highest top in cell 1, in r²SCAN, r²SCAN+rVV10, PBEsol, HSE06 and DD-PBE0, an electron lies in the film, away from the guest.", "At the highest top in cell 1, the program questions the state or energy in PBEsol (changed_orbitals).", "At the highest top in cell 2, in r²SCAN, r²SCAN+rVV10, HSE06 and DD-PBE0, an electron lies in the film, away from the guest.", "At the highest top in cell 2, the program questions the state or energy in PBEsol (changed_orbitals)."]}, "run_times": ["further relaxations at one charge, in r²SCAN at the searches' cutoff, in our DFT code, 2 runs (106 atoms): 156 to 217 s each on one H100.", "a stretch of the search for hops, in r²SCAN at the searches' cutoff, in our DFT code, 3 runs (106 atoms): 785 to 4,235 s each on one H100.", "bands that could complete a lower chain, in r²SCAN at the searches' cutoff, in our DFT code, 2 runs (106 atoms): 100 to 132 s each on one H100.", "single points in r²SCAN, with the search for lower states, in our DFT code, 7 runs (105 to 106 atoms): 84 to 1,615 s each on 8 vCPUs (AMD EPYC 9755).", "single points in r²SCAN, then r²SCAN+rVV10, then PBEsol, with the search for lower states, in our DFT code, 5 runs (106 atoms): 253 to 705 s each on 8 vCPUs (AMD EPYC 9755).", "single points in HSE06, then DD-PBE0, with the search for lower states, in our DFT code, 5 runs (106 atoms): 34 to 53 s each on one H100.", "relaxations of the film with the guest taken out, in r²SCAN at the searches' cutoff, in our DFT code, 2 runs (105 atoms): 251 to 364 s each on 4 vCPUs (AMD EPYC 9755)."]}